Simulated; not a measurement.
{"formula": "Sr8Mg", "space_group": "I4/mmm", "property": "plasma frequency and Fermi velocity", "method": {"name": "r²SCAN", "program": "The DFT code and BoltzTraP2 26.3.1", "known_error": "In our tests on 28 metals, its plasma frequencies missed the measured ones by 13% in the median and were mostly too high, most of all in the magnets Fe and FeSn, at 1.7 and 2.6 times the measured."}, "notes": ["BoltzTraP2 interpolated the bands from 828 irreducible k-points. The sums over the Fermi surface are at 300 K, without spin–orbit coupling. The plasma frequency is Drude's, unscreened. All electrons are taken to have one mean free path λ, which isn't calculated. Correlations that make electrons heavier are left out."], "values": {"plasma_frequency_eV": 2.47, "rms_fermi_velocity_1e5_m_per_s": 3.35, "resistivity_times_mean_free_path_1e-16_ohm_m2": 29.3, "lowest_plasma_frequency_eV": 2.26, "highest_plasma_frequency_eV": 2.84, "resistivity_times_mean_free_path_along_best_axis_1e-16_ohm_m2": 23.2, "resistivity_times_mean_free_path_along_worst_axis_1e-16_ohm_m2": 33.8}, "structure": {"cell": {"a": 12.746, "c": 5.693}, "sites": [["Sr", "8h", 0.3422, 0.3422, 0], ["Sr", "8i", 0.3276, 0, 0], ["Mg", "2a", 0, 0, 0]], "relaxed_in": "r²SCAN", "starting_structure": "a calculated one from the Alexandria database"}, "ground_state": {"method": "r²SCAN", "program": "dft", "energy_above_hull_meV_per_atom": 53, "magnetic_order": "none"}, "notes_on_the_results": {"notes": ["The plasma frequency is 2.26 eV in the ab plane and 2.84 along c, with a root mean square of 2.47. On their own k-mesh, these sums have 1.07 states per eV and atom at the Fermi level.", "The resistivity times λ is 33.8 × 10⁻¹⁶ Ω m² in the ab plane and 23.2 along c, with a harmonic mean of 29.3."]}, "run_times": {"this_property": ["r²SCAN single point with band energies (9 atoms, 160 k-points, bands at 26 k-points): 23 s on 4 vCPUs (AMD EPYC).", "r²SCAN single point with band energies, 8 runs (9 atoms, 160 k-points): from 12 s (bands at 78 k-points) to 33 s (bands at 828 k-points) on 16 vCPUs, summing to 2.6 min.", "BoltzTraP2, band interpolation and Boltzmann transport, 5 runs (9 atoms, 8 bands): from 2 s (26 irreducible k-points) to 6 s (828 irreducible k-points) on 4 vCPUs (Intel Xeon), summing to 18 s.", "Together these used 45 vCPU-minutes."]}}